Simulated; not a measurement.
{"formula": "NiPd5Al6", "space_group": "Immm", "property": "plasma frequency and Fermi velocity", "method": {"name": "r²SCAN", "program": "The DFT code and BoltzTraP2 26.3.1", "known_error": "In our tests on 28 metals, its plasma frequencies missed the measured ones by 13% in the median and were mostly too high, most of all in the magnets Fe and FeSn, at 1.7 and 2.6 times the measured."}, "notes": ["BoltzTraP2 interpolated the bands from 15718 irreducible k-points. The sums over the Fermi surface are at 300 K, without spin–orbit coupling. The plasma frequency is Drude's, unscreened. All electrons are taken to have one mean free path λ, which isn't calculated. Correlations that make electrons heavier are left out."], "values": {"plasma_frequency_eV": 7.04, "rms_fermi_velocity_1e5_m_per_s": 9.28, "resistivity_times_mean_free_path_1e-16_ohm_m2": 9.46, "lowest_plasma_frequency_eV": 6.65, "highest_plasma_frequency_eV": 7.23, "resistivity_times_mean_free_path_along_best_axis_1e-16_ohm_m2": 8.99, "resistivity_times_mean_free_path_along_worst_axis_1e-16_ohm_m2": 10.5}, "structure": {"cell": {"a": 4.278, "b": 6.04, "c": 12.839}, "sites": [["Ni", "2a", 0, 0, 0], ["Pd", "2d", 0.5, 0, 0.5], ["Pd", "4i", 0, 0, 0.3331], ["Pd", "4j", 0.5, 0, 0.1697], ["Al", "4h", 0, 0.2616, 0.5], ["Al", "8l", 0, 0.2437, 0.1617]], "relaxed_in": "r²SCAN", "starting_structure": "a calculated one from the Alexandria database"}, "ground_state": {"method": "r²SCAN", "program": "dft", "energy_above_hull_meV_per_atom": 42, "magnetic_order": "none"}, "notes_on_the_results": {"notes": ["The plasma frequency is 7.23 eV along a, 7.22 along b and 6.65 along c, with a root mean square of 7.04. On their own k-mesh, these sums have 0.30 states per eV and atom at the Fermi level.", "The resistivity times λ is 8.99 × 10⁻¹⁶ Ω m² along b, 9.05 along a and 10.5 along c, with a harmonic mean of 9.46.", "The remaining notes are on the crystal's structure and ground state.", "The crystal's relaxation began in space group C2/m with 12 atoms in the primitive cell, and ended within 0.03 Å of the higher symmetry of space group Immm."]}, "run_times": {"this_property": ["r²SCAN single point with band energies, 32 runs (12 atoms, 243 k-points): from 10 s (bands at 138 k-points) to 31 s (bands at 1,123 k-points) on 16 vCPUs, summing to 11 min.", "BoltzTraP2, band interpolation and Boltzmann transport, 4 runs (12 atoms, 7 bands): from 10 s (138 irreducible k-points) to 28 s (2,342 irreducible k-points) on 4 vCPUs (AMD EPYC), summing to 61 s.", "BoltzTraP2, band interpolation and Boltzmann transport, 2 runs (12 atoms, 7 bands): 2.9 min (7,550 irreducible k-points) and 16 min (15,718 irreducible k-points) on 32 vCPUs.", "Together these used 13 vCPU-hours."]}}